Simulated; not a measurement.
{"material": "amorphous Si₅₁Mg₄₉ oxide", "nominal_atomic_percent": {"Mg": 19.52, "O": 60.16, "Si": 20.32}, "how_its_cells_were_made": "The learned potential PET-MAD-S 1.6 cooled 6 melts of about 98 atoms (starting temperature 3600 to 3900 K) at 78 to 86 K/ps, with its pressure corrected to DFT's, to 45% of their starting temperature, and then to 300 K in a few ps. VASP, in r²SCAN+rVV10 without spin, then relaxed each glass's atoms and volume at 0 K. Springs kept the hot anions from pairing. So fast a quench leaves more disorder than a real glass has, and the composition may really crystallise or unmix.", "cell": "Number 4 of 6. One cell's values scatter about the glass's.", "atoms_in_the_cell": {"Mg": 19, "O": 59, "Si": 20}, "structure": {"method": "A learned potential's quench, last relaxed in r²SCAN+rVV10 by our DFT code.", "cubic_cell_side_angstrom": 10.453, "positions_angstrom": {"Mg": [[6.07, 2.47, 4.8], [9.05, 2.96, 2.6], [9.13, 5.83, 0.09], [9.29, 6.0, 7.07], [1.77, 3.19, 8.16], [4.12, 1.28, 10.3], [3.51, 8.09, 9.33], [1.78, 9.58, 0.86], [0.76, 0.4, 8.84], [3.32, 3.93, 5.6], [4.08, 0.37, 4.61], [4.16, 6.24, 1.31], [1.5, 9.67, 3.59], [1.75, 8.58, 6.46], [6.53, 1.15, 1.66], [7.32, 7.66, 2.25], [1.26, 3.38, 3.9], [1.76, 5.41, 0.04], [6.46, 6.45, 8.74]], "O": [[8.0, 2.7, 4.34], [7.35, 5.95, 6.88], [2.67, 4.72, 7.38], [3.34, 2.16, 8.59], [8.18, 9.1, 0.99], [3.57, 8.87, 5.01], [8.63, 9.0, 3.37], [9.54, 4.81, 8.75], [2.01, 5.18, 4.64], [5.36, 2.03, 2.97], [1.7, 0.93, 0.08], [4.5, 1.71, 6.07], [6.4, 4.65, 9.84], [5.19, 10.3, 0.95], [8.47, 0.98, 2.06], [6.07, 9.45, 6.81], [3.27, 2.43, 1.26], [6.21, 6.38, 1.26], [2.43, 5.33, 1.84], [2.11, 0.74, 4.56], [5.64, 6.98, 5.08], [5.01, 4.33, 1.78], [5.36, 8.51, 2.94], [8.32, 9.09, 5.84], [7.35, 9.9, 9.09], [5.41, 8.17, 9.01], [9.23, 6.82, 4.71], [0.06, 2.19, 8.41], [1.69, 2.74, 6.1], [9.82, 9.24, 9.4], [3.61, 6.82, 3.36], [0.85, 6.91, 3.09], [1.42, 3.57, 10.2], [4.88, 0.34, 8.56], [0.24, 9.77, 2.02], [5.0, 5.86, 7.47], [10.05, 4.52, 3.48], [1.39, 0.1, 7.01], [7.74, 1.11, 6.39], [7.81, 4.07, 1.47], [8.97, 3.4, 6.71], [0.16, 7.49, 7.56], [3.27, 3.25, 3.72], [5.46, 4.34, 5.39], [3.43, 6.04, 9.61], [3.63, 8.14, 0.84], [0.41, 8.88, 4.97], [8.08, 7.27, 9.55], [8.92, 6.5, 2.05], [3.07, 9.93, 2.46], [5.82, 2.8, 7.98], [8.1, 2.66, 9.21], [1.74, 8.94, 9.39], [6.2, 0.15, 4.53], [5.89, 2.2, 0.11], [0.67, 2.51, 2.13], [0.42, 6.8, 10.2], [2.96, 7.44, 7.51], [10.14, 1.41, 5.25]], "Si": [[5.94, 5.7, 6.11], [4.36, 9.24, 1.79], [5.93, 9.54, 8.39], [6.45, 4.78, 1.1], [8.75, 2.17, 5.65], [1.63, 2.4, 0.84], [7.09, 10.17, 5.78], [3.43, 5.97, 7.94], [9.32, 3.25, 8.33], [6.56, 3.04, 9.39], [8.3, 8.84, 9.83], [9.86, 6.1, 3.3], [4.53, 7.83, 4.27], [1.24, 1.21, 5.83], [2.19, 5.99, 3.3], [4.59, 1.76, 7.67], [9.34, 8.47, 4.78], [4.2, 3.04, 2.47], [9.11, 9.97, 2.11], [0.45, 7.96, 9.07]]}}, "density": {"method": "The volume that VASP's r²SCAN+rVV10 gave after the learned potential's quench.", "known_error": "It was 4% from the measured density (root mean square) in 45 oxide glasses and dense films.", "g_per_cm3": 2.86}, "thermal_conductivity": {"method": "Calculated by the harmonic theory of Allen and Feldman, in r²SCAN+rVV10 without spin, by our plane-wave PAW DFT code. That relaxed the cell's atoms again at its volume, to 0.003 eV/Å, and found its force constants by perturbation theory, at 500 eV and Γ. They were interpolated to 4×4×4 wavevectors, with the long-ranged forces of the Born charges. A mode's diffusivity sums its couplings to the others by the heat flux, and we gave that sum's delta function a Gaussian's standard deviation of 1.4 meV, which is four spacings of the lower half of the modes. The modes have Bose–Einstein statistics, and the structure is frozen at every temperature. Anharmonicity, the long free paths of sound waves, any electrons' heat and a film's interfaces are left out.", "known_error": "It usually reads low, and it failed its check on films. For about 55 bulk oxide glasses at room temperature, it gave a median 0.8 of the measured value, and 0.65 to 1.1 for eight in ten. About a quarter of those were measured as diffusivities, which we multiplied by our own heat capacities. For 19 oxide and nitride films the median was 0.8 too, but that range was 0.5 to 1.6, and it predicted the changes between one laboratory's films no better than assuming none. In–Zn and In–Ga–Zn oxides read 0.45 to 0.75, and no oxide of Hf or Zr could be checked. Other temperatures are nearly unchecked, and the cold values can be much lower still, as Si₃N₄'s was at 100 K.", "at_300_k_w_per_m_k": 1.14, "along_x_y_and_z_at_300_k_w_per_m_k": [1.25, 1.07, 1.09], "by_temperature_w_per_m_k": {"100 K": 0.518, "150 K": 0.766, "200 K": 0.937, "250 K": 1.05, "300 K": 1.14, "400 K": 1.25, "500 K": 1.31, "600 K": 1.35}}, "dielectric_response": {"method": "Perturbation theory in r²SCAN+rVV10 by our DFT code, on a shifted 2×2×2 mesh, with the ions' part from the harmonic modes at Γ. One soft mode can dominate that part in a cell.", "known_error": "These weren't themselves checked against measurements. In 356 oxide cells both constants were a median 2% above those of a method in VASP, whose static constant erred by about 25% against measured oxides. That one was 1.6 to 1.8 times too high for five of nine films with much La or Zr, and only 0.4 to 0.6 of the four highest measured constants, those of Nb₂O₅, SrTa₂O₆, LaLuO₃ and a bismuth borate.", "electronic_dielectric_constant": 2.6, "static_dielectric_constant": 7.9, "mean_born_charges_e": {"Mg": 2.08, "O": -1.71, "Si": 3.06}}, "run_times": ["r²SCAN+rVV10 relaxation, perturbation theory with a field and Allen–Feldman sums in our DFT code (98 atoms): 340 s on 16 vCPUs (AMD EPYC)."]}